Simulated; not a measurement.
{"formula": "Fe2NiPt4Cu", "space_group": "P4mm", "property": "plasma frequency and Fermi velocity", "method": {"name": "r²SCAN", "program": "The DFT code and BoltzTraP2 26.3.1", "known_error": "In our tests on 28 metals, its plasma frequencies missed the measured ones by 13% in the median and were mostly too high, most of all in the magnets Fe and FeSn, at 1.7 and 2.6 times the measured."}, "notes": ["BoltzTraP2 interpolated the bands from 480 irreducible k-points. The sums over the Fermi surface are at 300 K, without spin–orbit coupling. The plasma frequency is Drude's, unscreened. All electrons are taken to have one mean free path λ, which isn't calculated. Correlations that make electrons heavier are left out.", "These are the figures of the magnetic order that is given, and can change much with that order.", "The remaining notes are on the crystal's structure and ground state.", "r²SCAN puts the magnetic metals Cr, Fe and Co too low in energy beside many of their compounds, so one that has been made can seem unstable, most of all where that element is among its competing phases.", "r²SCAN can give a metal moments that are too large, or that the real one lacks, and can choose the wrong order."], "structure": {"cell": {"a": 2.732, "c": 14.584}, "sites": [["Fe", "1a", 0, 0, 0], ["Fe", "1a", 0, 0, 0.2555], ["Ni", "1a", 0, 0, 0.5064], ["Pt", "1b", 0.5, 0.5, 0.1281], ["Pt", "1b", 0.5, 0.5, 0.3826], ["Pt", "1b", 0.5, 0.5, 0.6256], ["Pt", "1b", 0.5, 0.5, 0.8756], ["Cu", "1a", 0, 0, 0.7496]], "relaxed_in": "r²SCAN", "starting_structure": "a calculated one from the Materials Project"}, "values": {"plasma_frequency_eV": 6.3, "rms_fermi_velocity_1e5_m_per_s": 5.67, "resistivity_times_mean_free_path_1e-16_ohm_m2": 8.6, "lowest_plasma_frequency_eV": 5.24, "highest_plasma_frequency_eV": 6.77, "resistivity_times_mean_free_path_along_best_axis_1e-16_ohm_m2": 6.79, "resistivity_times_mean_free_path_along_worst_axis_1e-16_ohm_m2": 18.5, "spin_polarisation_of_current_percent": 49}, "ground_state": {"method": "r²SCAN", "program": "dft", "energy_above_hull_meV_per_atom": 64, "magnetic_order": "ferromagnetic"}, "notes_on_the_results": {"notes": ["The plasma frequency is 6.77 eV in the ab plane and 5.24 along c, with a root mean square of 6.30.", "The resistivity times λ is 6.79 × 10⁻¹⁶ Ω m² in the ab plane and 18.5 along c, with a harmonic mean of 8.60.", "The mean plasma frequency is 5.43 eV for the majority spin and 3.19 eV for the minority spin, which add in squares. In these sums the two spins have 0.15 and 0.49 states per eV and atom, with root-mean-square velocities of 10.0 and 3.30 × 10⁵ m/s. With one relaxation time, the current's spin polarisation is 49%, in favour of the majority spin."]}, "run_times": {"this_property": ["r²SCAN single point with band energies, 6 runs (8 atoms, 784 k-points, spin-polarised): from 29 s (bands at 84 k-points) to 54 s (bands at 240 k-points) on 16 vCPUs (AMD EPYC), summing to 4.1 min.", "BoltzTraP2, band interpolation and Boltzmann transport, 3 runs (8 atoms, 26 bands): from 36 s (200 irreducible k-points) to 40 s (84 irreducible k-points) on 4 vCPUs (AMD EPYC), summing to 1.9 min.", "Together these used 74 vCPU-minutes."]}}